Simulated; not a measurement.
{"formula": "Mn2Fe3Ti(PO4)6", "space_group": "P1", "property": "relaxed structure and formation energy", "method": {"name": "r²SCAN+U (U = 1.7 eV on Mn, 2.5 eV on Fe and 1.4 eV on Ti)", "program": "dft", "known_error": "On oxides and halides with a U in our tests, it missed measured formation enthalpies by 0.03 eV per atom and volumes by 1% on average. Its competing phases and elements may have used any of our builds. Put on one zero, their energies agreed within 0.13 meV per atom in nine of ten, but about one magnetic run in fifty ended in another state."}, "notes": ["A learned potential took the relaxation's first steps, and DFT finished it. No distortion of lower symmetry was looked for, except any that an order of spins or orbitals brings, so the crystal may be unstable against one.", "The hull is built from a list of measured and predicted phases of these elements, in the same method. Most of those were relaxed by a learned potential and then loosely by DFT, which in a few left the potential's cell as it was.", "The energies of the metals with a U, and of O₂, F₂ and Cl₂, each have a shift that is fitted to measured formation enthalpies.", "A label such as Mn1 counts that element's sites, in the structure's order.", "The formation energy is relative to Mn's fitted energy, Fe's fitted energy, Ti's fitted energy, black P (measured enthalpies usually start from red P or else from white P, which lies higher) and O₂'s fitted energy.", "In our tests on oxides, the gap in r²SCAN with a U missed measured ones by 0.5 eV on average, and was about as often too wide as too narrow.", "r²SCAN+U can choose the wrong magnetic order, or give one to a crystal that really has none.", "With a U, an order of the d orbitals can distort a crystal far more than it really does."], "caution": "Some of these results are doubtful; see the notes after them.", "values": {"formation_energy_eV_per_atom": -2.364, "energy_above_hull_meV_per_atom": 27, "band_gap_eV": 0.09, "gap_is_direct": false, "least_direct_gap_eV": 0.15, "density_g_per_cm3": 3.4, "volume_Å3_per_atom": 12.16, "magnetic_order": "ferrimagnetic", "kind_of_order_is_decided_in_this_method": false, "net_moment_μB_per_formula_unit": 14.0, "dimensions_of_bonding": 3, "is_polar": true, "nearest_neighbours_Å": {"P–O": 1.5, "Ti–O": 1.86, "Fe–O": 1.89, "Mn–O": 2.04}, "neighbours": {"Mn1": "6 O (4 at 2.04, 1 at 2.23 and 1 at 2.24 Å)", "Mn2": "6 O at 2.15 to 2.30 Å", "Fe1 and Fe3": "6 O at 1.91 to 2.18 Å [FeO₆ octahedron, uneven bonds, angles 71 to 103°]", "Fe2": "6 O at 1.89 to 2.12 Å [FeO₆ octahedron, uneven bonds, angles 77 to 102°]", "Ti": "6 O at 1.86 to 2.06 Å [TiO₆ octahedron, uneven bonds, angles 78 to 98°]", "P1, P2, P3, P4, P5 and P6": "4 O at 1.50 to 1.57 Å", "O1, O2, O5, O6, O10, O14, O17, O21 and O22": "1 P at 1.53 to 1.57 Å, 1 Mn at 2.04 to 2.24 Å and 1 Fe at 2.03 to 2.18 Å", "O3, O4, O7, O8, O12, O15, O19, O23 and O24": "1 P at 1.50 to 1.52 Å and 1 Fe at 1.89 to 1.93 Å (P–O–Fe 147 to 155°)", "O9, O13 and O18": "1 P at 1.55 to 1.56 Å, 1 Ti at 2.00 to 2.06 Å and 1 Mn at 2.19 to 2.30 Å", "O11, O16 and O20": "1 P at 1.53 to 1.54 Å and 1 Ti at 1.86 to 1.88 Å (P–O–Ti 154 to 160°)"}, "shortest_distances_of_other_pairs_Å": {"Mn–Fe": 2.96, "Mn–Ti": 3.02}, "lowest_mixture_of_other_formulas": [{"formula": "MnFeTi(PO4)3", "space_group": "R3c", "share_of_atoms": 0.5, "formation_energy_eV_per_atom": -2.537, "structure_is_from": "the Materials Project"}, {"formula": "FePO4", "space_group": "P-1", "share_of_atoms": 0.333, "formation_energy_eV_per_atom": -2.197, "structure_is_from": "the Materials Project"}, {"formula": "MnPO4", "space_group": "P2_1/c", "share_of_atoms": 0.167, "formation_energy_eV_per_atom": -2.34, "structure_is_by_analogy": true}], "energy_above_that_mixture_meV_per_atom": 27}, "structure": {"cell": {"a": 8.408, "b": 8.43, "c": 8.569, "alpha": 119.21, "beta": 90.99, "gamma": 118.93}, "sites": [["Mn", "1a", 0, 0, 0], ["Mn", "1a", 0.4991, 0.0021, 0.5034], ["Fe", "1a", 0.1436, 0.7007, 0.8471], ["Fe", "1a", 0.3602, 0.2922, 0.6478], ["Fe", "1a", 0.8591, 0.2967, 0.1509], ["Ti", "1a", 0.6423, 0.7075, 0.3532], ["P", "1a", 0.0422, 0.7965, 0.2465], ["P", "1a", 0.2522, 0.5049, 0.4582], ["P", "1a", 0.4506, 0.2064, 0.9605], ["P", "1a", 0.5524, 0.7898, 0.0391], ["P", "1a", 0.7526, 0.4922, 0.5414], ["P", "1a", 0.961, 0.1978, 0.7491], ["O", "1a", 0.0417, 0.8289, 0.0812], ["O", "1a", 0.0914, 0.3218, 0.2644], ["O", "1a", 0.1151, 0.1699, 0.6813], ["O", "1a", 0.1925, 0.6315, 0.613], ["O", "1a", 0.2394, 0.9711, 0.4012], ["O", "1a", 0.25, 0.0386, 0.9537], ["O", "1a", 0.3246, 0.3983, 0.509], ["O", "1a", 0.3929, 0.8141, 0.9958], ["O", "1a", 0.4123, 0.6785, 0.4319], ["O", "1a", 0.4353, 0.1662, 0.7647], ["O", "1a", 0.4979, 0.4339, 0.1166], ["O", "1a", 0.5153, 0.5707, 0.8899], ["O", "1a", 0.5728, 0.8335, 0.2388], ["O", "1a", 0.5932, 0.3185, 0.563], ["O", "1a", 0.6057, 0.1799, 0.0098], ["O", "1a", 0.6811, 0.5992, 0.4831], ["O", "1a", 0.7534, 0.9665, 0.0525], ["O", "1a", 0.76, 0.0178, 0.5938], ["O", "1a", 0.8197, 0.3762, 0.3894], ["O", "1a", 0.8816, 0.8155, 0.3162], ["O", "1a", 0.9128, 0.6824, 0.7341], ["O", "1a", 0.9539, 0.1678, 0.9169], ["O", "1a", 0.9976, 0.4186, 0.8119], ["O", "1a", 0.999, 0.5715, 0.1743]], "relaxed_in": "r²SCAN+U (U = 1.7 eV on Mn, 2.5 eV on Fe and 1.4 eV on Ti)", "before_relaxation": {"source": "a calculated one from the Materials Project", "space_group": "R3", "cell": {"a": 8.656, "c": 21.064}, "sites": [["Mn", "3a", 0, 0, 0], ["Mn", "3a", 0, 0, 0.4996], ["Fe", "3a", 0, 0, 0.1444], ["Fe", "3a", 0, 0, 0.3536], ["Fe", "3a", 0, 0, 0.6442], ["Ti", "3a", 0, 0, 0.8537], ["P", "9b", 0.0002, 0.706, 0.2487], ["P", "9b", 0.0393, 0.3724, 0.4152], ["O", "9b", 0.0008, 0.8025, 0.3095], ["O", "9b", 0.0061, 0.1906, 0.8081], ["O", "9b", 0.0157, 0.8347, 0.92], ["O", "9b", 0.0227, 0.1859, 0.4238], ["O", "9b", 0.1378, 0.669, 0.8551], ["O", "9b", 0.1395, 0.4667, 0.355], ["O", "9b", 0.1672, 0.4822, 0.7437], ["O", "9b", 0.1677, 0.6828, 0.2426]]}}, "notes_on_the_results": {"notes": ["The crystal's relaxation began in space group R3 with 36 atoms in the primitive cell, and didn't keep that symmetry.", "Through its 6 O, Mn1 shares faces with 2 Fe, and corners with 6 P. Through its 6 O, Mn2 shares faces with 1 Fe and 1 Ti, and corners with 6 P. Through its 6 O, each Fe shares a face with 1 Mn, and corners with 6 P. Through its 6 O, Ti shares a face with 1 Mn, and corners with 6 P. Through its 4 O, each P shares corners with 2 Mn, 3 Fe and 1 Ti.", "The FePO₄ in the mixture lies 17 meV per atom below a measured form, which is in space group P3_121 (COD 1518115).", "No other structure of this formula was found to lie lower.", "The magnetic order is undecided, since the lowest states are too close to rank with confidence.", "Occupations of the d shells' natural orbitals, out of 1 for each spin, with U = 2.5 eV on Fe and 1.7 eV on Mn and 1.4 eV on Ti: Mn2, majority 1.00 × 2, 0.99 × 3 and minority 0.08, 0.07, 0.02 × 3; Mn1, majority 1.00 × 2, 0.99 × 2, 0.54 and minority 0.17, 0.11, 0.05, 0.04 × 2; Fe2, majority 1.00, 0.99 × 4 and minority 0.22, 0.21, 0.11, 0.10, 0.08; Fe1, majority 1.00, 0.99 × 4 and minority 0.22, 0.20, 0.11, 0.10, 0.08. Other sites are left out.", "The electrons with a U may settle in several states, and this is the lowest that a search found in this cell. The orbitals with a U have less symmetry than the starting structure, and the atoms were free to follow.", "The band gap is indirect, from Γ to the zone-boundary point k = (0.5, 0, 0). Both edges of the gap belong to the majority spin. The least direct gap within one spin lies at the zone-boundary point k = (0.5, 0, −0.5). Here k is in the reciprocal axes of the conventional cell."]}, "run_times": {"relaxation_and_ground_state": ["The learned potential PET-OMat, first guess at the structure, which DFT may not use (36 atoms): 10 s on 4 vCPUs (Intel Xeon).", "r²SCAN+U single point, 86 runs (spin-polarised): from 15 s (36 atoms, 3×3×3 k-mesh) to 6.9 min (72 atoms, 108 k-points) on 16 vCPUs (AMD EPYC), summing to 2.4 h.", "r²SCAN+U search for the lowest filling of the orbitals, 2 runs (36 atoms, spin-polarised, light settings): 4.4 min (9 k-points) and 4.7 min (8 k-points) on 4 vCPUs (AMD EPYC).", "r²SCAN+U search for the lowest filling of the orbitals (72 atoms, 4 k-points, spin-polarised, light settings): 40 s on 16 vCPUs (AMD EPYC).", "r²SCAN+U relaxation, 10 runs (spin-polarised): from 62 s (36 atoms, 98 k-points, 5 steps) to 14 min (72 atoms, 48 k-points, 13 steps) on 16 vCPUs (AMD EPYC), summing to 80 min.", "r²SCAN+U single point, 31 runs (spin-polarised): from 36 s (36 atoms, 4×4×4 k-mesh, light settings) to 6.8 min (72 atoms, 32 k-points, light settings) on 16 vCPUs (AMD EPYC), summing to 77 min.", "r²SCAN+U single point (72 atoms, 32 k-points, spin-polarised, light settings): 2.5 min on 32 vCPUs (AMD EPYC).", "r²SCAN+U relaxation (36 atoms, 98 k-points, spin-polarised, 8 steps): 9.4 min on 16 vCPUs (AMD EPYC).", "r²SCAN+U single point with band energies, 2 runs (36 atoms, 6×6×6 k-mesh, spin-polarised): 3.5 min (bands at 29 k-points) and 6.0 min (bands at 263 k-points) on 16 vCPUs (AMD EPYC).", "Together these used 88 vCPU-hours."]}}